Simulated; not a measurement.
{"formula": "Mg30MnAlO32", "space_group": "P4/mmm", "property": "band gap", "method": {"name": "HSE06, without phonons or spin–orbit coupling", "program": "dft", "known_error": "In our tests on 44 magnetic insulators of 3d metals, HSE06 missed the measured gap, mostly an edge of absorption, by 0.7 eV on average, and was usually too wide."}, "notes": ["Whether the gap is direct is left open, since the calculated cell is nearly 32 copies of a smaller one, whose bands it folds together.", "HSE06 can hold up moments and open a false gap in a compound that is really a metal, as many with one d electron or a mixed valence are.", "The remaining notes are on the crystal's structure and ground state.", "r²SCAN+U can choose the wrong magnetic order, or give one to a crystal that really has none."], "caution": "The crystal's structure or ground state is in some doubt; see the notes after the results.", "structure": {"cell": {"a": 8.409, "c": 8.436}, "sites": [["Mg", "1a", 0, 0, 0], ["Mg", "1b", 0, 0, 0.5], ["Mg", "2e", 0, 0.5, 0.5], ["Mg", "2f", 0, 0.5, 0], ["Mg", "4j", 0.2506, 0.2506, 0], ["Mg", "4k", 0.2499, 0.2499, 0.5], ["Mg", "8s", 0.2503, 0, 0.2492], ["Mg", "8t", 0.2513, 0.5, 0.2473], ["Mn", "1c", 0.5, 0.5, 0], ["Al", "1d", 0.5, 0.5, 0.5], ["O", "2g", 0, 0, 0.2515], ["O", "2h", 0.5, 0.5, 0.2817], ["O", "4i", 0, 0.5, 0.2544], ["O", "4l", 0.2485, 0, 0], ["O", "4m", 0.2514, 0, 0.5], ["O", "4n", 0.238, 0.5, 0], ["O", "4o", 0.2606, 0.5, 0.5], ["O", "8r", 0.2504, 0.2504, 0.2505]], "relaxed_in": "r²SCAN+U (U = 1.7 eV on Mn)", "starting_structure": "a calculated one from the Materials Project"}, "values": {"band_gap_eV": 0.38, "gap_type": null, "least_direct_gap_eV": null, "sizes_of_the_largest_moments_within_atomic_spheres_μB": {"Mn": 3.39}}, "ground_state": {"method": "r²SCAN+U", "program": "dft", "energy_above_hull_meV_per_atom": 54, "band_gap_eV": 0.0, "magnetic_order": "ferromagnetic", "kind_of_order_is_decided_in_this_method": false}, "notes_on_the_results": {"notes": ["The remaining notes are on the crystal's structure and ground state.", "The lowest calculated mixture of competing phases rests on the fitted energy of Mn, with which that metal's compounds are usually off by 0.1 eV for each of its atoms, and seldom by over 0.3. Alloys and other metal-rich compounds of Mn are left out in r²SCAN+U, and one of them might lower the mixture.", "The magnetic order is undecided, since the lowest states are too close to rank with confidence. The spins lie 8.4 Å or more apart and hardly couple, so they would be paramagnetic at all but the lowest temperatures.", "The ground state's Fermi level lies about 0.2 eV above a gap of about 1.6 eV, with 1 electron between them for every 64 atoms. A functional without exact exchange, or a high symmetry, can spread out a carrier that the real crystal traps.", "The crystal comes out as a metal with its U, which suits insulators: a U favours moments, and an order of charges or orbitals that would open a gap can be missed."]}, "run_times": {"this_property": ["HSE06 single point with band energies, 3 runs (64 atoms, 8 k-points, spin-polarised): from 66 s (bands at 3 k-points) to 87 s (bands at 4 k-points) on 32 vCPUs (Intel Xeon), summing to 3.9 min.", "PBEsol+U single point, 2 runs (64 atoms, 4 k-points, spin-polarised): 30 to 34 s each on 4 vCPUs (Intel Xeon).", "PBEsol+U search for the lowest filling of the orbitals (64 atoms, 4 k-points, spin-polarised, light settings): 83 s on 16 vCPUs (Intel Xeon).", "Together these used 2.5 vCPU-hours."]}}